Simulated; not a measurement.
{"formula": "PbTiO3", "space_group": "P4mm", "property": "point defect", "of": {"defect": "Ti on Pb's site"}, "method": {"name": "DD-RSH-CAM supercell at one k-point, with the atoms relaxed from where r²SCAN left them after a search in PBEsol, and corrected for its size, with r²SCAN's changes of energy in a larger supercell of 125 atoms", "program": "VASP 6.6.1, with our DFT code for the band gap and the permittivities, and pydefect 0.10.1 for the correction", "known_error": "This sort of defect wasn't checked systematically, but donors' levels deeper than 0.1 eV were 0.4 eV from measured ones on average, and anion vacancies' 0.2 eV; those tests had no larger supercell and no relaxation in the hybrid."}, "notes": ["Charges from +2 to 0 were calculated, in a supercell of 60 atoms whose images lie 9.7 Å apart. There, at one mean-value k-point, away from Γ, VASP relaxed ten defect structures with PBEsol, and then, with r²SCAN, the best at each charge that the defect held. A relaxation stops, often at its first step in the second functional, once it is predicted to gain under 4 meV more in the first or 8 meV in the second, and that gain is counted. One that runs out of steps may have up to 50 meV left. The size correction (after Kumagai and Oba) uses a static permittivity of 17 to 52 by axis.", "VASP then relaxed the perfect cell and four of the defect's structures in DD-RSH-CAM, on the same lattice. The perfect cell's atoms moved by up to 0.04 Å, which gained 0.24 eV, and the defect's structures were given the same moves beforehand. The valence-band top is the perfect cell's highest level, moved by r²SCAN's step from its k-point to the true top. The gap of 3.85 eV is DD-RSH-CAM's by our DFT code on r²SCAN's structure, plus the 0.08 eV by which relaxing widened it at the cell's k-point. These values leave out spin–orbit coupling, which narrows the ground state's gap by 0.02 eV. DD-RSH-CAM's share of exact exchange falls from 100% at short range to 17% at long range, which is the inverse of the crystal's electronic permittivity, and is half way between at 0.3 Å. Where a band edge is made of d levels whose shell isn't full, DD-RSH-CAM's gap can be far too wide: by 1 to 3 eV in the monoxides from MnO to NiO (Liu et al., 2020, J. Phys.: Condens. Matter 32, 015502). In our tests it is 0.7 eV too wide in TiO₂, whose shell is empty, and in LiCoO₂, whose cobalt has no moment, it is 6.5 eV where HSE06 gives 4.2.", "Each charge's spin was chosen in PBEsol, at a k-point that splits degenerate levels, so a higher one may be the true one. Places off the site weren't searched at a charge of +2, and so small an ion may lie lower at one. Only the nearest neighbours are listed, so longer bonds may be left out.", "The remaining notes are on the crystal's structure and ground state.", "The gap in r²SCAN is typically 20 to 30% too narrow, by our tests."], "caution": "Some of these results are doubtful; see the notes after them.", "values": {"host_band_gap_eV": 3.85, "stable_charges": [2, 1, 0], "further_charges_may_be_stable": true, "transition_levels": [{"charges": "+2/+1", "above_valence_band_eV": 1.47, "below_conduction_band_eV": 2.38}, {"charges": "+1/0", "above_valence_band_eV": 2.55, "below_conduction_band_eV": 1.3}], "capture_of_a_carrier": {"charge_before": 2, "captures": "electron", "zero_phonon_line_eV": 2.38, "relaxation_energy_eV": 1.02, "mean_phonon_energy_meV": 84, "huang_rhys_factor": 12.2, "classical_barrier_to_nonradiative_capture_eV": 0.45, "emission_peak_if_radiative_eV": 1.36, "emission_width_at_300_K_eV": 0.72}}, "structure": {"cell": {"a": 3.842, "c": 4.486}, "sites": [["Pb", "1a", 0, 0, 0], ["Ti", "1b", 0.5, 0.5, 0.4515], ["O", "1b", 0.5, 0.5, 0.8397], ["O", "2c", 0.5, 0, 0.3486]], "relaxed_in": "r²SCAN", "starting_structure": "a measured one from the Crystallography Open Database"}, "ground_state": {"method": "r²SCAN", "program": "our DFT code", "energy_above_hull_meV_per_atom": 0, "magnetic_order": "none"}, "notes_on_the_results": {"notes": ["With r²SCAN, VASP also relaxed the states that are stable or nearly so in a larger supercell, of 125 atoms whose images lie 12.4 Å apart, and corrected them likewise. That changed their energies by −0.15 eV at +2 and −0.09 eV at +1. DD-RSH-CAM wasn't run in that cell, and its energies at those charges are given the same changes.", "As the Fermi level rises through the gap, the defect's charge goes from +2 to +1, then 0. (+2/+1) lies 1.47 eV above the valence-band top and 2.38 eV below the conduction-band bottom. (+1/0) lies 2.55 eV above the valence-band top and 1.30 eV below the conduction-band bottom. No negative state was found to be stable in the gap.", "Counting from the valence-band top, the study from r²SCAN's energies, in HSE06's gap of 3.1 eV, has (+2/+1) at 1.79 eV; (+1/0) not settled. That puts (+2/+1) 1.27 eV below HSE06's conduction-band bottom.", "At a charge of +2, it has 8 O at 1.87 to 2.97 Å, where Pb had 8 O at 2.45 to 2.84 Å, and lies 0.8 Å off the site. At a charge of +1, with one unpaired electron and 95% of the atoms' spin on one Ti, it has 5 O at 1.96 to 3.01 Å, where Pb had 8 O at 2.45 to 2.84 Å, and lies 0.7 Å off the site. At a charge of 0, with two unpaired electrons and 96% of the atoms' spin on two Ti, it has 7 O at 2.00 to 2.93 Å, where Pb had 8 O at 2.45 to 2.84 Å, and lies 0.6 Å off the site, and one O atom has moved 0.8 Å towards the defect's site.", "The defect's own relaxation in DD-RSH-CAM gained 0.03 eV at +2, 0.04 eV at +1 and 0.84 eV at 0.", "At a charge of +2 the defect can capture an electron from the conduction-band bottom, which frees 2.38 eV. The atoms then move, by 2.3 amu^½ Å in mass-weighted distance, and give 1.02 eV to phonons, so the emission peaks at 1.36 eV. Of that relaxation, 0.32 eV is the correction for the cell's size, mostly for the ions' polarisation beyond it. The motion and its forces are only those within the cell. By the forces that set off that motion, the phonons' mean energy is 84 meV, and so the Huang–Rhys factor is 12. That makes the band 0.69 eV wide at half its height in the cold, and 0.72 eV at 300 K. The two states' parabolas cross 0.45 eV up, which is the classical barrier to capture without light. Any error in DD-RSH-CAM's gap passes into these energies. Stiff modes rule the phonons' mean energy, so the Huang–Rhys factor is a lower bound. This hybrid's light wasn't checked against measurement.", "Where Ti has a partly filled d or f shell, its levels are less sure, since its starting structures and spins are r²SCAN's, and a hybrid too can misplace such a shell. No run was made at a negative charge, since the search stops where PBEsol shows no level of the defect's own for more electrons, so such a state isn't ruled out.", "The remaining notes are on the crystal's structure and ground state.", "Its cell's c ends 8% longer than in the measured structure from which it began, which is beyond the usual error."]}, "run_times": {"this_property": ["Our DFT code, r²SCAN DFPT permittivity and Born charges with their ground state (5 atoms, 150 k-points, further k-points of its own for the field's response): 5 s on 4 vCPUs (AMD EPYC).", "Our DFT code, RPA@r²SCAN dielectric matrix at one q-point with its ground state (5 atoms, 8 k-points, 594 empty bands, 150 eV screening cutoff): 3 s on 4 vCPUs (AMD EPYC).", "Our DFT code, DD-RSH-CAM single point (5 atoms, 180 k-points): 11 s on 16 vCPUs (AMD EPYC).", "Our DFT code, DD-RSH-CAM's screened stand-in single point with band energies (5 atoms, 180 k-points, bands at 2 k-points): 15 s on 16 vCPUs (AMD EPYC).", "Our DFT code, r²SCAN single point, 2 runs (5 atoms): 3 s (150 k-points) and 5 s (588 k-points) on 4 vCPUs (AMD EPYC).", "Our DFT code, HSE06 single point with band energies (5 atoms, 180 k-points, bands at 2 k-points): 19 s on 16 vCPUs (AMD EPYC).", "Our DFT code, r²SCAN single point with band energies (5 atoms, 256 k-points, bands at 4 k-points): 7 s on 4 vCPUs (Intel Xeon).", "Our DFT code, r²SCAN DFPT Γ-point phonons, permittivity and Born charges with their ground state (5 atoms, 150 k-points, further k-points of its own for the field's response): 19 s on 4 vCPUs (Intel Xeon 6975P-C).", "pydefect, finite-size charge corrections, 12 runs: 2 to 3 s each on 4 vCPUs, summing to 28 s.", "Its runs, timed or not, include those on the perfect crystal, and the semilocal search for the defect's structures."]}}